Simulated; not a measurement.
{"formula": "La4SbP2", "space_group": "Cmcm", "property": "electric field gradients and quadrupole couplings", "method": {"name": "r²SCAN+rVV10", "program": "dft", "known_error": "In our tests on 74 crystals, none a known magnet or with a U, 83 quadrupole couplings lay typically 10% from the measured ones, but small ones can be far off, and in four salts with nearly degenerate d orbitals Fe's Mössbauer splittings were mostly 1.6 to 3 times too large."}, "notes": ["The gradients are for atoms at rest. Vzz is the tensor's principal value of largest size. A coupling is the size of eQVzz/h, for the isotope's tabulated quadrupole moment Q (Stone, IAEA, INDC(NDS)-0833, 2021). A site's number counts its element's sites in the structure's order.", "Spin–orbit coupling is left out, which can move the gradients at and beside Sb. In our tests it moved some heavy elements' by next to nothing, and Bi's in Bi₂Se₃ by over half.", "At La1, La2, La3 and P, a coarser mesh of k-points may change the gradient by up to a quarter, or by 0.04 × 10²¹ V/m² where it is small.", "The gradients are those of the magnetic state, whose order, uneven filling of the orbitals or slight distortion can give a site a gradient or an asymmetry that the structure's symmetry forbids. Where it makes a site's atoms differ, the largest is given. An NQR line leaves out the hyperfine field of that order, which would split it.", "The remaining notes are on the crystal's structure and ground state.", "r²SCAN+rVV10 can give a metal moments that are too large, or that the real one lacks, and can choose the wrong order."], "caution": "Some of these results are doubtful; see the notes after them.", "values": {"sites": {"La1": {"Vzz_1e21_V_per_m2": 20.1, "asymmetry": 0.01, "isotope": "139La", "quadrupole_coupling_size_MHz": 100, "highest_NQR_line_MHz": 21.5}, "La2": {"Vzz_1e21_V_per_m2": -9.44, "asymmetry": 0.33, "isotope": "139La", "quadrupole_coupling_size_MHz": 47.0, "highest_NQR_line_MHz": 9.97}, "La3": {"Vzz_1e21_V_per_m2": 5.73, "asymmetry": 0.11, "isotope": "139La", "quadrupole_coupling_size_MHz": 28.5, "highest_NQR_line_MHz": 6.11}, "Sb": {"Vzz_1e21_V_per_m2": -9.13, "asymmetry": 0.84, "Vzz_axis": "along a", "isotope": "121Sb", "quadrupole_coupling_size_MHz": 120, "highest_NQR_line_MHz": 32.5}, "P": {"Vzz_1e21_V_per_m2": -0.62, "asymmetry": 0.56}}}, "structure": {"cell": {"a": 4.339, "b": 13.986, "c": 14.339}, "sites": [["La", "4a", 0, 0, 0], ["La", "4c", 0, 0.4384, 0.25], ["La", "8f", 0, 0.2677, 0.6167], ["Sb", "4c", 0, 0.1069, 0.25], ["P", "8f", 0, 0.3644, 0.0605]], "relaxed_in": "r²SCAN+rVV10", "starting_structure": "a calculated one from the Alexandria database"}, "ground_state": {"method": "r²SCAN+rVV10", "program": "dft", "energy_above_hull_meV_per_atom": 28, "magnetic_order": "ferromagnetic", "kind_of_order_is_decided_in_this_method": false}, "notes_on_the_results": {"notes": ["By Löwdin's projections, Sb's p orbital along the axis of Vzz holds 1.31 electrons, and the two across it 1.30 each on average. These counts move charge from anions to cations, so they compare only between sites with like neighbours, and to about 0.03 electron. In our tests an imbalance of under 0.2 electron followed the gradient poorly.", "Where the asymmetry is near 1, Vzz's sign and axis say little.", "The remaining notes are on the crystal's structure and ground state.", "The magnetic order is undecided, since a rougher run with opposed spins, which are slight within the atomic spheres, ended near or below parallel spins and wasn't followed up."]}, "run_times": {"this_property": ["r²SCAN+rVV10 single point with electric field gradients, 2 runs (14 atoms, spin-polarised): 70 s (216 k-points) and 84 s (450 k-points) on 16 vCPUs (AMD EPYC).", "r²SCAN+rVV10 single point (14 atoms, 216 k-points, spin-polarised): 82 s on 16 vCPUs (AMD EPYC).", "Together these used 63 vCPU-minutes."]}}